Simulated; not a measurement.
{"reaction": "B(iBu)Cl2 → BHCl2 + Me2C=CH2", "what": "β-Hydride elimination from iBu in dichloro(isobutyl)borane, in the gas", "ligands": {"iBu": "isobutyl"}, "about": "Each species is calculated as one uncharged molecule in vacuum, in its lowest form found, whatever its form in a real solid, liquid or vapour. Molecules are chosen to fill series, and some have never been made.", "series": ["β-Hydride elimination from iBu in M(iBu)Cl2, in the gas", "β-Hydride elimination from X in BCl2X, in the gas", "β-Hydride elimination from iBu in B(iBu)Z2, in the gas"], "method": {"program": "Our DFT code, in Gaussian basis sets, with all electrons and scalar relativity (X2C).", "structures": "Shapes, conformers and spins were searched with the learned potential OrbMol-v2. The lowest few of each spin were then relaxed in PBE0-D3(BJ), which also gave the harmonic vibrations. That used x2c-TZVPPall on C and H, and the energies' basis on other atoms.", "energies": "Single points on those structures, each with a search for lower electronic states, in x2c-TZVPPall (quadruple zeta from K on) with added diffuse functions, and with no counterpoise correction. Open shells are unrestricted, and so is a singlet where that lowers it. Each species has the spin that is lowest in ωB97M-V, which is the main method. ωB97M(2) is a double hybrid.", "CCSD(T)": "On restricted Hartree–Fock orbitals, in x2c-TZVPPall, plus MP2's change on going to x2c-QZVPPall with added diffuse functions. Hf to Hg instead have cc-pwCVTZ-PP and cc-pwCVQZ-PP, with core potentials. The valence is correlated, with any shells just under it, and the rest is frozen. It isn't extrapolated to a complete basis.", "ωB97M-V in PySCF": "A repeat in a second code, PySCF, on the same structures, in def2-TZVPPD, which has core potentials beyond Kr and otherwise no relativity.", "thermal_terms": "An ideal gas at 1 bar, of rigid rotors with PBE0-D3(BJ)'s unscaled harmonic vibrations. The entropy of modes under about 100 cm⁻¹ is damped by Grimme's formula. Only one conformer counts, so entropies and free energies of floppy molecules are rough. All the methods share these terms, and the spin–orbit shift.", "charges_and_bond_orders": "Intrinsic charges and spin populations come from our DFT code's own form of intrinsic atomic orbitals, and bond orders are Wiberg–Mayer indices in similar orbitals.", "spin_orbit_coupling": "Only degenerate radicals' first-order lowering is counted, from their PBE0 orbitals, or for a free atom from our DFT code's built-in PBE atom."}, "check_against_measurements": "This kind of step is unchecked, as the check had no such case. On 16 measured enthalpies of reductive elimination (of H2, CH4, SiH4 or a halogen, mostly from groups 13 and 14), ωB97M-V is off by a mean of 11 kJ/mol (3.7%), and passes the marks that were set beforehand.", "check_of_the_search": "Of 139 random reactions that were searched again, with 2.5 times the effort and other random starts, 0 of 263 species and 2 of 32 saddles came out over 4 kJ/mol lower. The largest fall in a barrier was 41 kJ/mol (13%). The reaction enthalpies moved by a mean of 0.1 kJ/mol (0.04%). That leaves out 1 whose repeat hadn't ended.", "products_less_reactants": {"enthalpy_at_298_K_kJ_per_mol": {"ωB97M-V": 126.3, "PBE0-D3(BJ)": 135.0, "r²SCAN-D4": 126.4, "ωB97M(2)": 126.9, "CCSD(T)": 122.2, "ωB97M-V in PySCF": 127.0}, "agreement": "The 6 values agree on its sign. They span 13 kJ/mol, or 10% of ωB97M-V's.", "its_parts_kJ_per_mol": {"ωB97M-V electronic energy": 139.5, "spin–orbit shift": 0.0, "PBE0-D3(BJ) zero-point energy": -15.1, "heating to 298 K": 1.9}, "PBE0-D3(BJ)_entropy_at_298_K_J_per_mol_K": 162, "ωB97M-V_Gibbs_energy_at_1_bar_kJ_per_mol": {"298 K": 78, "500 K": 44, "700 K": 10}, "D3(BJ)_dispersion's_part_of_PBE0's_value_kJ_per_mol": 12.8}, "barrier": {"path": "One step, in the reactant's spin, in which a hydrogen moves from the ligand's β carbon to the centre, through a four-membered ring. No other mechanism was searched, and one may be faster.", "search": "It's the lowest found in 16 tries with the learned potential OrbMol-v2, refined in PBE0-D3(BJ). Only the potential's own saddle, which lies close by, was followed downhill to both sides.", "check_against_measurements": "A check on 9 measured activation energies (of β-hydride elimination from alkyls of B, Al and Ga, and of the decay of SiH4, Si2H6 and GeH4) missed its marks, as only 5 gave a saddle in PBE0. With ωB97M-V added for such saddles, 9 of the same cases give one, and ωB97M-V is off by a mean of 10 kJ/mol (6.3%), and most on Si2H6, whose saddle lies under its products. Its changes between like molecules are 83% off, and too few are clear for a verdict.", "from_the_separate_reactants_to_the_saddle_without_tunnelling": {"enthalpy_at_298_K_kJ_per_mol": {"ωB97M-V": 134.9, "PBE0-D3(BJ)": 129.6, "r²SCAN-D4": 127.7, "ωB97M(2)": 140.3, "CCSD(T)": 143.7, "ωB97M-V in PySCF": 135.0}, "agreement": "The 6 values agree on its sign. They span 16 kJ/mol, or 12% of ωB97M-V's.", "its_parts_kJ_per_mol": {"ωB97M-V electronic energy": 143.9, "spin–orbit shift": 0.0, "PBE0-D3(BJ) zero-point energy": -7.5, "heating to 298 K": -1.4}, "PBE0-D3(BJ)_entropy_at_298_K_J_per_mol_K": -19, "ωB97M-V_Gibbs_energy_at_1_bar_kJ_per_mol": {"298 K": 141, "500 K": 143, "700 K": 146}, "D3(BJ)_dispersion's_part_of_PBE0's_value_kJ_per_mol": -3.2}, "saddle_in_PBE0-D3(BJ)": {"imaginary_wavenumber_cm⁻¹": 351, "breaking": [{"bond": "C–H", "length_Å": 1.811, "order": 0.13}, {"bond": "B–C", "length_Å": 1.725, "order": 0.66}], "forming": [{"bond": "B–H", "length_Å": 1.23, "order": 0.76}], "moving_hydrogen's_intrinsic_charge_e": 0.08, "centre's_intrinsic_charge_e": -0.03, "atoms_Å": "B 0.000 0.000 0.000; C -2.666 -0.801 -0.636; C -1.346 -1.388 -0.266; C -1.319 -2.390 0.839; C -0.255 -1.272 -1.138; H -3.208 -1.561 -1.208; H -2.547 0.080 -1.264; H -3.260 -0.549 0.243; H -0.913 -0.009 0.824; H -0.304 -2.566 1.190; H -1.951 -2.091 1.674; H -1.709 -3.328 0.433; H -0.417 -0.837 -2.114; H 0.555 -1.983 -1.051; Cl -0.119 1.606 -0.862; Cl 1.529 -0.337 0.941"}}, "rates": {"method": "Transition-state theory for this one path, with no tunnelling or recrossing. It's capped where the step or its reverse would outrun the collisions of hard spheres 5 Å across. It's the forward rate alone, in the high-pressure limit, so a small molecule at a reactor's pressure can be far slower, and a surface far faster. The rates aren't checked against measurements, and an error of 10 kJ/mol changes one 8-fold at 300 °C. The methods share their entropies, whose error can be tenfold too, and isn't in the spread.", "200 °C": {"log10_of_the_rate_per_s": {"ωB97M-V": -2.8, "PBE0-D3(BJ)": -2.2, "r²SCAN-D4": -2.0, "ωB97M(2)": -3.4, "CCSD(T)": -3.8}, "spread_across_methods_in_powers_of_ten": 1.8, "in_ωB97M-V": {"set_by": "the saddle", "ΔH_kJ_per_mol": 135, "log10_of_the_prefactor_of_exp(−ΔH/RT)_per_s": 12.1}}, "300 °C": {"log10_of_the_rate_per_s": {"ωB97M-V": -0.1, "PBE0-D3(BJ)": 0.4, "r²SCAN-D4": 0.6, "ωB97M(2)": -0.6, "CCSD(T)": -0.9}, "spread_across_methods_in_powers_of_ten": 1.5, "in_ωB97M-V": {"set_by": "the saddle", "ΔH_kJ_per_mol": 134, "log10_of_the_prefactor_of_exp(−ΔH/RT)_per_s": 12.2}}, "400 °C": {"log10_of_the_rate_per_s": {"ωB97M-V": 1.9, "PBE0-D3(BJ)": 2.3, "r²SCAN-D4": 2.4, "ωB97M(2)": 1.4, "CCSD(T)": 1.2}, "spread_across_methods_in_powers_of_ten": 1.2, "in_ωB97M-V": {"set_by": "the saddle", "ΔH_kJ_per_mol": 134, "log10_of_the_prefactor_of_exp(−ΔH/RT)_per_s": 12.2}}}, "species": [{"species": "B(iBu)Cl2", "name": "dichloro(isobutyl)borane", "formula": "C4H9BCl2", "spin": "singlet", "starts_relaxed": {"by the learned potential": 32, "by DFT, until clearly higher": 1}, "in_PBE0-D3(BJ)": {"bonds_to_the_centre": [{"ligand": "iBu", "count": 1, "distances_Å": {"B–C": 1.555}, "bond_order": 1.02, "relaxed_force_constant_N_per_m": 382, "ligand's_intrinsic_charge_e": -0.09}, {"ligand": "Cl", "count": 2, "distances_Å": {"B–Cl": 1.752}, "bond_order": 1.21, "relaxed_force_constant_N_per_m": 333, "ligand's_intrinsic_charge_e": -0.07}], "angles_degrees": {"C–B–Cl": [121, 122], "Cl–B–Cl": [117]}, "centre's_charge_e": {"intrinsic": 0.23, "Bader": 2.02}, "dipole_moment_D": 1.55, "highest_filled_level_eV": -8.74, "orbital_gap_eV": 7.49, "zero_point_energy_kJ_per_mol": 337.4, "entropy_at_298_K_J_per_mol_K": 396, "strongest_harmonic_infrared_bands_[cm⁻¹,km/mol]": [[935, 241], [1103, 98], [1292, 51], [3111, 57], [3121, 60]], "atoms_Å": "B 0.000 0.000 0.000; C -3.722 -0.886 -0.967; C -2.600 -0.469 -0.029; C -2.638 -1.281 1.257; C -1.241 -0.608 -0.715; H -3.611 -1.934 -1.261; H -3.726 -0.283 -1.878; H -4.697 -0.778 -0.487; H -2.743 0.586 0.229; H -1.862 -0.965 1.957; H -3.602 -1.177 1.760; H -2.487 -2.343 1.044; H -1.268 -0.096 -1.690; H -1.043 -1.657 -0.958; Cl -0.124 1.397 1.051; Cl 1.602 -0.650 -0.285"}}, {"species": "BHCl2", "name": "dichloroborane", "formula": "HBCl2", "spin": "singlet", "starts_relaxed": {"by the learned potential": 16, "by DFT, until clearly higher": 3}, "in_PBE0-D3(BJ)": {"bonds_to_the_centre": [{"ligand": "H", "count": 1, "distances_Å": {"B–H": 1.186}, "bond_order": 0.95, "relaxed_force_constant_N_per_m": 395, "ligand's_intrinsic_charge_e": 0.03}, {"ligand": "Cl", "count": 2, "distances_Å": {"B–Cl": 1.734}, "bond_order": 1.27, "relaxed_force_constant_N_per_m": 369, "ligand's_intrinsic_charge_e": -0.05}], "angles_degrees": {"Cl–B–Cl": [121], "Cl–B–H": [120]}, "centre's_charge_e": {"intrinsic": 0.07, "Bader": 2.01}, "dipole_moment_D": 0.47, "highest_filled_level_eV": -9.27, "orbital_gap_eV": 7.47, "zero_point_energy_kJ_per_mol": 39.0, "entropy_at_298_K_J_per_mol_K": 268, "strongest_harmonic_infrared_bands_[cm⁻¹,km/mol]": [[745, 27], [783, 9], [911, 177], [1095, 256], [2697, 69]], "atoms_Å": "B 0.000 0.000 0.000; H -0.209 -0.085 -1.164; Cl 1.224 1.085 0.574; Cl -0.923 -0.961 1.110"}}, {"species": "Me2C=CH2", "name": "isobutene", "formula": "C4H8", "smiles": "C=C(C)C", "spin": "singlet"}], "run_times": ["search over shapes, conformers and spins, with the learned potential OrbMol-v2, 3 runs (4 to 16 atoms): 18 to 82 s each on 4 vCPUs (AMD EPYC, Intel Xeon).", "PBE0-D3(BJ) relaxations and vibrations, in our DFT code (16 atoms): 98 s on 8 vCPUs (AMD EPYC).", "single points in four functionals, with PBE0's charges and bond orders, in our DFT code, 2 runs (16 atoms): 70 to 97 s each on 8 vCPUs (AMD EPYC).", "PBE0-D3(BJ) relaxations and vibrations, in our DFT code, 2 runs (4 to 12 atoms): 16 to 49 s each on 4 vCPUs (AMD EPYC).", "single points in four functionals, with PBE0's charges and bond orders, in our DFT code, 2 runs (4 to 12 atoms): 21 to 53 s each on 4 vCPUs (AMD EPYC).", "CCSD(T) in a triple-zeta basis, and MP2 in a quadruple-zeta one, in our DFT code, 2 runs (16 atoms): 138 to 175 s each on 16 vCPUs (AMD EPYC).", "CCSD(T) in a triple-zeta basis, and MP2 in a quadruple-zeta one, in our DFT code (4 atoms): 15 s on 4 vCPUs (AMD EPYC).", "CCSD(T) in a triple-zeta basis, and MP2 in a quadruple-zeta one, in our DFT code (12 atoms): 16 s on 8 vCPUs (AMD EPYC).", "search for the saddle point, with the learned potential OrbMol-v2 (16 atoms): 119 s on 4 vCPUs (AMD EPYC).", "PBE0-D3(BJ) saddle search and vibrations, in our DFT code (16 atoms): 90 s on 8 vCPUs (AMD EPYC)."]}